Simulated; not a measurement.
{"formula": "Ru2MnGa", "space_group": "P4/mmm", "property": "plasma frequency and Fermi velocity", "method": {"name": "r²SCAN", "program": "The DFT code and BoltzTraP2 26.3.1", "known_error": "In our tests on 28 metals, its plasma frequencies missed the measured ones by 13% in the median and were mostly too high, most of all in the magnets Fe and FeSn, at 1.7 and 2.6 times the measured."}, "notes": ["BoltzTraP2 interpolated the bands from 198 irreducible k-points. The sums over the Fermi surface are at 300 K, without spin–orbit coupling. The plasma frequency is Drude's, unscreened. All electrons are taken to have one mean free path λ, which isn't calculated. Correlations that make electrons heavier are left out.", "These are the figures of the magnetic order that is given, and can change much with that order.", "The remaining notes are on the crystal's structure and ground state.", "r²SCAN can give a metal moments that are too large, or that the real one lacks, and can choose the wrong order."], "structure": {"cell": {"a": 2.988, "c": 5.973}, "sites": [["Ru", "2g", 0, 0, 0.2475], ["Mn", "1c", 0.5, 0.5, 0], ["Ga", "1d", 0.5, 0.5, 0.5]], "relaxed_in": "r²SCAN", "starting_structure": "a calculated one from the Open Quantum Materials Database"}, "values": {"plasma_frequency_eV": 4.31, "rms_fermi_velocity_1e5_m_per_s": 4.32, "resistivity_times_mean_free_path_1e-16_ohm_m2": 14.3, "lowest_plasma_frequency_eV": 1.6, "highest_plasma_frequency_eV": 5.16, "resistivity_times_mean_free_path_along_best_axis_1e-16_ohm_m2": 9.94, "resistivity_times_mean_free_path_along_worst_axis_1e-16_ohm_m2": 119}, "ground_state": {"method": "r²SCAN", "program": "dft", "energy_above_hull_meV_per_atom": 57, "magnetic_order": "antiferromagnetic"}, "notes_on_the_results": {"notes": ["The plasma frequency is 5.16 eV in the ab plane and 1.60 along c, with a root mean square of 4.31. On their own k-mesh, these sums have 0.51 states per eV and atom at the Fermi level.", "The resistivity times λ is 9.94 × 10⁻¹⁶ Ω m² in the ab plane and 119 along c, with a harmonic mean of 14.3.", "The remaining notes are on the crystal's structure and ground state.", "The crystal lies 57 meV per atom above another structure of this formula, one from the Materials Project in space group Fm-3m."]}, "run_times": {"this_property": ["r²SCAN single point with band energies, 3 runs (8 atoms, 1,936 k-points, spin-polarised): from 8 s (bands at 84 k-points) to 33 s (bands at 198 k-points) on 16 vCPUs, summing to 59 s.", "BoltzTraP2, band interpolation and Boltzmann transport, 2 runs (8 atoms, 14 bands): 12 s (84 irreducible k-points) and 15 s (198 irreducible k-points) on 4 vCPUs (Intel Xeon).", "Together these used 18 vCPU-minutes."]}}